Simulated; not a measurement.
{"material": "amorphous In₆₁Ga₂₄Sn₁₅ oxide", "family": "amorphous oxide semiconductors", "design": {"base": "In", "second": "Sn", "second_percent": 15, "third": "Ga", "third_percent": 24, "fourth": null, "fourth_percent": 0}, "nominal_atomic_percent": {"Ga": 9.32, "In": 23.69, "O": 61.17, "Sn": 5.83}, "method": "One cell of this glass, which learned potentials quenched from the melt and DFT then relaxed. One cell's values scatter about the glass's. Springs kept the hot anions from pairing. So fast a quench leaves more disorder than a real glass has, and the composition may really crystallise or unmix. VASP then calculated the cells in r²SCAN+rVV10 at one k-point, without spin. A cell counts as relaxed if no force is over 0.15 eV/Å. A learned potential proposes how the ions follow a strain or a field, and directions in which it slides are pinned. That can leave one cell's modulus a fifth too high. The moduli are Voigt's averages, an upper bound. Neighbours are counted within 1.32 times the cation's usual distance to its three nearest anions, and their means are over the cations. The mean bond length averages each kind of bond's median. The formation energy is from the elements' crystals and molecules, whose runs had their own cutoff and k-meshes, with no correction. The electrons' responses are plain r²SCAN's. ε∞ is from our DFT code, by perturbation theory on a 3×3×3 mesh, with the cells as VASP had relaxed them. The ions' part of κ is VASP's, with Born charges from a finite field at one k-point. The spectrum is VASP's, of independent electrons on a 3×3×3 mesh, with the empty bands raised by HSE06's shift. Tauc's line is fitted where α is 30,000 to 200,000 per cm, and no gap is given where it ends well below the cells' lowest transitions. The index is at 633 nm, from our DFT code's ε∞, with that spectrum's dispersion.", "check_against_measurements": {"summary": "Against measurements on dense films and bulk glasses of oxides and oxynitrides, this method's mean error, and its root-mean-square error in a change, were: density 1% low and 5% (45 cases); Young's modulus 18% low and 21% (29 cases); index 1% high and 3% (34 cases); dielectric constant κ 3% low and 37% (76 cases); Tauc gap 13% low and 23% (31 cases, and 1 with no value). Over amorphous materials of all sorts, they were 1% high and 2% for 50 bond lengths, and 1% high and 13% for 53 coordination numbers. No formation energy or thermal conductivity was compared. Those cases had ε∞ from VASP's finite field at one k-point, so the index and κ with our DFT code's ε∞ haven't been compared with measurements.", "properties": {"density": {"bar": "met", "least_change_taken_as_resolved": "12%"}, "Young's modulus": {"bar": "missed, with an error in a change of 21% (23% among films), against a bar of 11% and 64% for predicting no change", "least_change_taken_as_resolved": "26%"}, "refractive index": {"bar": "missed, with an error in a change of 4.1% among films, against a bar of 3.5% and 19% for predicting no change", "least_change_taken_as_resolved": "7%"}, "dielectric constant κ": {"bar": "missed, with an error in a change of 37% (45% among films), against a bar of 15% and 90% for predicting no change", "least_change_taken_as_resolved": "57%"}, "mean bond length": {"bar": "missed, with an error in a change of 2.7% among films, against a bar of 2% and 22% for predicting no change", "least_change_taken_as_resolved": "4%"}, "mean coordination number": {"bar": "missed, with an error in a change of 13% (15% among films), against a bar of 10% and 69% for predicting no change", "least_change_taken_as_resolved": "17%"}}}, "atoms_in_the_cell": {"Ga": 9, "In": 23, "O": 60, "Sn": 6}, "density_g_per_cm3": 6.367, "youngs_modulus_gpa": 100.303, "mean_coordination": 5.421, "mean_bond_length_angstrom": 2.09, "formation_energy_ev_per_atom": -1.814, "static_dielectric_constant": 14.261, "refractive_index": 2.107, "bulk_modulus_gpa": 98.821, "shear_modulus_gpa": 37.684, "electronic_dielectric_constant": 4.21, "hse06_gap_between_levels_at_gamma_ev": 2.495, "failures": [], "structure_from_the_learned_potential": {"cubic_cell_side_angstrom": 10.895, "positions_angstrom": {"Ga": [[6.256, 2.37, 2.698], [9.818, 5.464, 7.227], [8.899, 2.033, 7.884], [9.314, 10.439, 9.767], [7.824, 8.792, 0.886], [2.529, 7.679, 7.045], [0.804, 1.58, 9.844], [3.941, 0.718, 0.86], [10.782, 9.404, 1.654]], "In": [[6.727, 2.171, 10.158], [6.958, 5.059, 4.462], [6.889, 5.212, 0.895], [3.916, 10.445, 6.771], [4.841, 8.1, 0.777], [0.851, 4.531, 3.887], [7.217, 7.524, 8.863], [0.651, 10.695, 6.853], [6.362, 2.176, 6.08], [5.784, 8.222, 5.663], [2.707, 9.322, 3.732], [1.186, 1.712, 1.99], [3.588, 4.704, 6.225], [4.261, 5.739, 3.009], [2.162, 9.623, 9.933], [3.591, 2.08, 8.653], [0.054, 4.607, 10.501], [8.478, 9.808, 6.33], [3.136, 1.639, 4.458], [9.077, 1.54, 1.449], [10.5, 7.934, 8.733], [6.189, 10.486, 3.408], [1.955, 6.913, 1.034]], "O": [[10.61, 0.261, 2.196], [1.932, 7.946, 5.344], [4.982, 1.167, 7.266], [2.812, 5.32, 4.404], [9.783, 3.653, 7.805], [0.81, 8.579, 3.068], [7.421, 2.804, 1.196], [8.43, 1.165, 9.436], [9.303, 8.248, 1.896], [2.511, 0.225, 8.354], [8.452, 10.538, 0.589], [6.698, 4.269, 10.016], [2.161, 3.009, 3.232], [5.649, 4.287, 6.168], [10.681, 2.583, 0.228], [4.808, 1.567, 10.254], [6.922, 8.847, 7.341], [0.232, 10.74, 10.246], [5.713, 4.104, 2.998], [10.804, 1.39, 8.06], [9.798, 9.887, 7.967], [2.824, 0.345, 2.724], [10.697, 5.9, 8.867], [9.132, 5.419, 0.426], [4.178, 8.461, 7.105], [2.704, 2.789, 6.313], [1.638, 3.049, 8.902], [3.78, 9.884, 0.295], [8.024, 3.482, 5.194], [8.841, 8.54, 9.889], [3.393, 7.673, 2.397], [7.099, 2.775, 7.966], [10.338, 9.769, 5.312], [6.782, 7.432, 0.016], [4.794, 5.841, 0.954], [2.124, 5.192, 10.682], [7.928, 5.87, 7.596], [7.85, 1.25, 3.352], [5.311, 1.657, 4.371], [10.214, 2.946, 3.036], [0.37, 4.692, 5.989], [2.289, 1.437, 0.227], [2.71, 5.971, 7.627], [7.718, 5.905, 2.705], [10.188, 6.226, 4.073], [4.332, 4.047, 8.508], [0.136, 1.769, 5.507], [7.34, 9.314, 4.695], [0.753, 8.427, 0.265], [10.062, 7.271, 6.648], [1.422, 8.738, 8.09], [5.493, 6.51, 4.604], [6.31, 9.032, 1.944], [4.601, 9.696, 4.635], [5.418, 6.382, 8.613], [3.281, 7.571, 10.22], [8.347, 1.091, 6.263], [2.296, 10.821, 5.484], [5.475, 0.922, 1.881], [0.588, 5.518, 1.89]], "Sn": [[3.644, 5.727, 9.477], [6.365, 4.657, 8.094], [9.593, 6.272, 2.149], [10.889, 7.909, 4.885], [9.291, 2.052, 4.583], [0.746, 3.025, 7.043]]}}, "structure_relaxed_by_dft": {"cubic_cell_side_angstrom": 10.882, "positions_angstrom": {"Ga": [[6.241, 2.376, 2.702], [9.798, 5.482, 7.194], [8.888, 2.027, 7.888], [9.3, 10.425, 9.767], [7.815, 8.751, 0.876], [2.529, 7.646, 7.047], [0.8, 1.576, 9.834], [3.926, 0.712, 0.886], [10.735, 9.419, 1.629]], "In": [[6.701, 2.175, 10.15], [6.951, 5.058, 4.467], [6.9, 5.202, 0.872], [3.918, 10.417, 6.769], [4.826, 8.078, 0.755], [0.858, 4.541, 3.905], [7.181, 7.516, 8.834], [0.664, 10.675, 6.854], [6.363, 2.152, 6.069], [5.784, 8.204, 5.649], [2.714, 9.312, 3.717], [1.183, 1.744, 1.987], [3.584, 4.708, 6.222], [4.242, 5.715, 2.984], [2.159, 9.606, 9.918], [3.576, 2.08, 8.648], [0.052, 4.582, 10.42], [8.487, 9.772, 6.318], [3.137, 1.64, 4.466], [9.062, 1.555, 1.439], [10.489, 7.941, 8.746], [6.199, 10.463, 3.394], [1.92, 6.911, 1.043]], "O": [[10.606, 0.288, 2.219], [1.931, 7.934, 5.336], [4.962, 1.171, 7.251], [2.81, 5.328, 4.409], [9.764, 3.664, 7.816], [0.817, 8.58, 3.037], [7.403, 2.829, 1.202], [8.429, 1.178, 9.471], [9.291, 8.207, 1.896], [2.504, 0.229, 8.348], [8.499, 10.502, 0.637], [6.764, 4.267, 9.976], [2.168, 3.017, 3.243], [5.635, 4.269, 6.158], [10.653, 2.581, 0.227], [4.788, 1.575, 10.257], [6.901, 8.866, 7.335], [0.236, 10.716, 10.253], [5.68, 4.104, 3.015], [10.794, 1.39, 8.053], [9.789, 9.883, 7.967], [2.842, 0.357, 2.7], [10.68, 5.915, 8.836], [9.159, 5.402, 0.419], [4.182, 8.433, 7.097], [2.695, 2.794, 6.323], [1.62, 3.082, 8.906], [3.78, 9.868, 0.283], [8.023, 3.477, 5.188], [8.791, 8.53, 9.875], [3.399, 7.649, 2.383], [7.086, 2.753, 7.953], [10.342, 9.786, 5.291], [6.761, 7.38, 0.013], [4.762, 5.776, 0.893], [2.09, 5.185, 10.68], [7.903, 5.871, 7.533], [7.846, 1.247, 3.344], [5.304, 1.649, 4.362], [10.194, 2.973, 3.032], [0.373, 4.719, 5.998], [2.282, 1.448, 0.223], [2.708, 5.941, 7.656], [7.717, 5.855, 2.693], [10.137, 6.229, 4.102], [4.347, 4.026, 8.537], [0.148, 1.798, 5.502], [7.35, 9.284, 4.675], [0.714, 8.401, 0.23], [10.029, 7.311, 6.635], [1.422, 8.737, 8.071], [5.48, 6.502, 4.58], [6.29, 9.019, 1.917], [4.607, 9.681, 4.623], [5.406, 6.366, 8.59], [3.264, 7.562, 10.2], [8.351, 1.076, 6.258], [2.3, 10.806, 5.473], [5.495, 0.913, 1.863], [0.612, 5.517, 1.951]], "Sn": [[3.659, 5.694, 9.521], [6.36, 4.643, 8.07], [9.595, 6.237, 2.159], [10.877, 7.917, 4.864], [9.287, 2.045, 4.574], [0.741, 3.042, 7.044]]}}, "run_times": ["r²SCAN response to a field in our DFT code, 4 runs (98 to 100 atoms): 27 to 30 s each on one H100."]}